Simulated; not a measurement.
{"formula": "Ca3In2As4", "space_group": "Pnnm", "property": "lattice thermal conductivity", "of": {"temperature_K": 600}, "method": {"name": "the phonons' Boltzmann equation with three-phonon, four-phonon and isotope scattering, and wave-like tunnelling between branches, on forces from r²SCAN+rVV10", "program": "The DFT code, phono3py 4.13 and FourPhonon 1.3, with our own scripts for the force constants", "known_error": "In our test of r²SCAN near 300 K on 7 crystals with such strongly damped phonons, it was typically a factor of 1.4 from the measured value, and mostly too low."}, "notes": ["The crystal is taken as perfectly ordered, and any mixing of its elements on one kind of site, as in a solid solution, would usually lower the conductivity, and greatly if their masses differ widely.", "The conductivity is a mean over directions, for the perfect lattice as it is at 0 K, whether or not that survives to this temperature.", "The force constants were fitted to the forces in 78 randomly displaced supercells, with Born charges found by perturbation theory with r²SCAN.", "The strongest bonds set the cubic forces' share, which says little of a loosely held atom.", "The carriers' medians are weighted by the heat that each mode carries, and that of the free path needn't be the product of the other two. These medians follow whichever modes still carry the heat, so more scattering can raise them.", "The carriers' speed along a direction is only its part that way, and the figures that name no direction are of the mean.", "Branches are counted from the lowest at each wavevector.", "The phonons' mesh has 405 wavevectors, and a listed mode's share of the heat is that of all its equivalent wavevectors together. The modes nearest Γ also stand for the longer waves that the mesh misses, so their shares, and those of the lowest frequencies, depend on the mesh. The four-phonon rates are sampled at random, so the lifetime and share of a mode that is scattered mostly that way can be far off.", "Tunnelling between branches is in the conductivity, and is left out of the shares of the heat and of the medians.", "The grains' walls are taken to scatter every phonon. The values by axis within one grain have the bulk crystal's tunnelling.", "An element's sites are numbered in the order in which the structure lists them.", "Wavevectors q are in the reciprocal axes of the conventional cell."], "caution": "Some of these results are doubtful; see the notes after them.", "values": {"conductivity_W_per_m_K": 1.0, "conductivity_by_axis_W_per_m_K": {"a": 0.74, "b": 0.88, "c": 1.5}, "isotopically_pure_conductivity_W_per_m_K": 1.0, "conductivity_in_100_nm_grains_W_per_m_K": 0.89, "conductivity_by_axis_within_one_100_nm_grain_W_per_m_K": {"a": 0.61, "b": 0.78, "c": 1.3}, "frequency_below_which_heat_is_carried_in_100_nm_grains_cm-1": {"50%": 49, "90%": 170}, "percent_of_heat_by_the_lowest_three_branches_in_100_nm_grains": 48, "lattice_thermal_diffusivity_mm2_per_s": 0.65, "isochoric_heat_capacity_MJ_per_m3_K": 1.61, "heat_carriers": {"median_free_path_nm": 11, "median_speed_km_per_s": 2.3, "median_lifetime_ps": 4.6, "percent_of_heat_capacity_that_carries_half_the_heat": 0.72}, "heat_carriers_along_the_best_direction": {"median_speed_km_per_s": 1.9, "median_lifetime_ps": 3.6, "percent_of_heat_capacity_that_carries_half_the_heat": 0.57}, "heat_carriers_along_the_worst_direction": {"median_speed_km_per_s": 1.7, "median_lifetime_ps": 4.9, "percent_of_heat_capacity_that_carries_half_the_heat": 0.36}, "frequency_below_which_heat_is_carried_cm-1": {"50%": 42, "90%": 158}, "percent_of_heat_by_frequency_cm-1": {"0 to 20": 11, "20 to 40": 33, "40 to 60": 25, "60 to 80": 10, "80 to 100": 3, "100 to 120": 2, "120 to 140": 3, "140 to 160": 3, "160 to 180": 3, "180 to 200": 3, "over 200": 4}, "percent_of_heat_by_branch": {"1": 19, "2": 22, "3": 14, "4": 9, "5": 10, "6": 2, "7 to 54": 24}, "modes_that_carry_the_most_heat": [{"branch": 3, "at": "q = (0, 0, 1/15)", "equivalent_wavevectors": 2, "frequency_cm-1": 25, "speed_km_per_s": 4.8, "lifetime_ps": 22, "percent_of_heat": 4.2}, {"branch": 2, "at": "q = (1/9, 0, 0)", "equivalent_wavevectors": 2, "frequency_cm-1": 16, "speed_km_per_s": 2.7, "lifetime_ps": 51, "percent_of_heat": 3.6}, {"branch": 1, "at": "q = (0, 0, 1/15)", "equivalent_wavevectors": 2, "frequency_cm-1": 14, "speed_km_per_s": 2.8, "lifetime_ps": 55, "percent_of_heat": 3.5}, {"branch": 3, "at": "q = (1/9, 0, 1/15)", "equivalent_wavevectors": 4, "frequency_cm-1": 34, "speed_km_per_s": 4.5, "lifetime_ps": 10, "percent_of_heat": 3.4}, {"branch": 5, "at": "q = (1/9, 1/3, 1/15)", "equivalent_wavevectors": 8, "frequency_cm-1": 46, "speed_km_per_s": 4.0, "lifetime_ps": 4.9, "percent_of_heat": 2.6}, {"branch": 5, "at": "q = (0, 1/3, 1/15)", "equivalent_wavevectors": 4, "frequency_cm-1": 41, "speed_km_per_s": 4.5, "lifetime_ps": 5.6, "percent_of_heat": 2.2}, {"branch": 2, "at": "q = (0, 1/3, 1/15)", "equivalent_wavevectors": 4, "frequency_cm-1": 23, "speed_km_per_s": 2.5, "lifetime_ps": 16, "percent_of_heat": 2.0}, {"branch": 2, "at": "q = (1/9, 1/3, 1/15)", "equivalent_wavevectors": 8, "frequency_cm-1": 27, "speed_km_per_s": 2.5, "lifetime_ps": 9.1, "percent_of_heat": 1.9}], "heat_capacity_weighted_anharmonic_linewidth_percent_of_frequency": 4.9, "that_linewidth_without_four_phonon_scattering_percent": 2.7, "cubic_forces_at_classical_thermal_displacements_percent_of_harmonic": 27, "four_phonon_percent_of_heat_carrying_phonons_scattering": 19, "tunnelling_percent_of_conductivity": 23}, "structure": {"cell": {"a": 6.606, "b": 16.095, "c": 4.314}, "sites": [["Ca", "2a", 0, 0, 0], ["Ca", "4g", 0.2779, 0.1954, 0], ["In", "4g", 0.14, 0.4117, 0], ["As", "4g", 0.2289, 0.827, 0], ["As", "4g", 0.2576, 0.5708, 0]], "relaxed_in": "r²SCAN+rVV10", "starting_structure": "a calculated one from the Materials Project"}, "ground_state": {"method": "r²SCAN+rVV10", "program": "dft", "energy_above_hull_meV_per_atom": 0, "magnetic_order": "none"}, "notes_on_the_results": {"notes": ["The conductivity would be 24% higher without four-phonon scattering, and 1% lower in the relaxation-time approximation.", "Our own correction for the longest sound waves, which phono3py's mesh samples poorly, gives 11% of the conductivity.", "Tunnelling isn't calculated again for the mean values without four-phonon scattering, with one isotope of each element and in grains, but is held at 0.24 W/(m K).", "By the fitted force constants, the lowest optical mode at Γ is 36 cm⁻¹, moving the atoms mostly along a, with 48% of its kinetic energy on As (27% on As2 and 20% on As1) and 44% on In; and the lowest mode of the waves that double the cell, at q = (0, 1/2, 0), is 23 cm⁻¹, moving the atoms mostly along a, with 46% of its kinetic energy on As (24% on As2 and 22% on As1), 38% on In and 16% on Ca. Under 40 cm⁻¹ the fit can be off by tens of cm⁻¹, and can hide a weak instability.", "At 600 K its phonons are strongly damped. Heat then also shifts their frequencies, which is left out, and can change the value by a third or more.", "A separate calculation of its harmonic spectrum, by frozen waves, found no imaginary mode at its own wavevectors.", "The remaining notes are on the crystal's structure and ground state.", "Learned potentials relaxed some other structures of this formula and put them higher, and DFT didn't calculate them, so one may still be lower.", "At its size, the gap in r²SCAN+rVV10 is typically 20 to 40% too narrow, by our tests, and can be under half the real one."]}, "run_times": {"this_property": ["Drawing of randomly displaced supercells: 2 s on 4 vCPUs (AMD EPYC).", "r²SCAN+rVV10 single point, 82 runs: from 11 s (54 atoms, 4 k-points) to 97 s (90 atoms, 12 k-points) on 16 vCPUs (AMD EPYC), summing to 36 min.", "r²SCAN DFPT permittivity and Born charges with their ground state (18 atoms, 84 k-points, further k-points of its own for the field's response): 2.5 min on 16 vCPUs (AMD EPYC).", "phono3py and FourPhonon, phonon Boltzmann transport with three-phonon scattering and randomly sampled four-phonon processes, after a fit of force constants to given forces (18 atoms, 405 three-phonon q-points): 6.0 min on 16 vCPUs (Intel Xeon).", "Together these used 12 vCPU-hours."]}}